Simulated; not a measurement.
{"formula": "Sr3LaNb3O12", "space_group": "R3", "property": "band gap under pressure", "method": {"name": "r²SCAN, from cells of slightly less and more volume with the shape and atoms relaxed, at 0 K", "program": "dft", "known_error": "In our tests of r²SCAN on nine mostly stiff crystals without moments, the gap's dE/d ln V was on average 1.0 eV from the measured one and its dE/dP 7 meV per GPa, though a soft crystal's error per GPa can be many times that."}, "notes": ["The remaining notes are on the crystal's structure and ground state.", "In a wide-gap oxide of Ti, V, Nb, Ta, Mo or W, the gap in r²SCAN is typically 0 to 15% below the measured edge of absorption, by our tests."], "structure": {"cell": {"a": 5.673, "c": 27.304}, "sites": [["Sr", "3a", 0, 0, 0], ["Sr", "3a", 0, 0, 0.145], ["Sr", "3a", 0, 0, 0.4266], ["La", "3a", 0, 0, 0.5721], ["Nb", "3a", 0, 0, 0.287], ["Nb", "3a", 0, 0, 0.7101], ["Nb", "3a", 0, 0, 0.8619], ["O", "9b", 0.0002, 0.4361, 0.5783], ["O", "9b", 0.0019, 0.4358, 0.4064], ["O", "9b", 0.0042, 0.5666, 0.1663], ["O", "9b", 0.1161, 0.7796, 0.3236]], "relaxed_in": "r²SCAN", "starting_structure": "a calculated one from the Materials Project"}, "values": {"gap_slope_with_pressure_meV_per_GPa": 10.1, "gap_slope_with_log_volume_eV": -1.26, "least_direct_gap_slope_with_log_volume_eV": -1.61, "hydrostatic_bulk_modulus_GPa": 125}, "ground_state": {"method": "r²SCAN", "program": "dft", "energy_above_hull_meV_per_atom": 5, "band_gap_eV": 3.72, "magnetic_order": "none"}, "notes_on_the_results": {"notes": ["With 2% less and more volume (steps of 0.02 in ln V), and the shape and atoms relaxed, the pressure changes by +2.60 and −2.39 GPa, which is a bulk modulus of 125 GPa. Each 1% of volume changes a by 0.23% and c by 0.53%.", "The r²SCAN gap changes by +23 meV when squeezed and by −27 meV when stretched, so dE/d ln V is −1.26 eV and dE/dP is 10.1 meV per GPa.", "The least direct gap changes by +31 meV when squeezed and by −33 meV when stretched, so its dE/d ln V is −1.61 eV and its dE/dP is 12.9 meV per GPa."]}, "run_times": {"this_property": ["r²SCAN relaxation in a fixed cell, 5 runs (19 atoms, 196 k-points): from 20 s (4 steps) to 40 s (6 steps) on 16 vCPUs (AMD EPYC), summing to 2.4 min.", "r²SCAN single point with band energies, 3 runs (19 atoms, 32 k-points, bands at 36 k-points): 23 s each on 4 vCPUs (AMD EPYC), summing to 69 s.", "Together these used 43 vCPU-minutes."]}}